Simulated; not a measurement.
{"formula": "Mg2Ag7Sn2", "space_group": "C2/m", "property": "relaxed structure and formation energy", "method": {"name": "r²SCAN", "program": "dft", "known_error": "On alloys and other crystals with few anions or none in our tests, it missed measured formation enthalpies by 0.05 eV per atom and volumes by 1.5% on average. Its competing phases and elements may have used any of our builds. Put on one zero, their energies agreed within 0.13 meV per atom in nine of ten, but about one magnetic run in fifty ended in another state."}, "notes": ["A learned potential took the relaxation's first steps, and DFT finished it. No distortion of lower symmetry was looked for, except any that an order of spins or orbitals brings, so the crystal may be unstable against one.", "The values with spin–orbit coupling rest on a further run, with no atom moved. All the others leave it out.", "The hull is built from a list of measured and predicted phases of these elements, in the same method. Most of those were relaxed by a learned potential and then loosely by DFT, which in a few left the potential's cell as it was.", "In our tests the cohesive energies of 22 transition metals missed by 0.4 eV per atom on average, and a compound carries its elements' errors in proportion.", "The states at the Fermi level are averaged over about 0.1 eV.", "A label such as Ag1 counts that element's sites, in the structure's order.", "The formation energy is relative to hcp Mg, fcc Ag and grey Sn.", "Our list of phases has no other structure of this formula, so none was compared.", "r²SCAN puts grey tin, the reference for Sn, about 0.1 eV per atom too far below white tin, the metal (against the real difference in Mehl et al., arXiv:2010.07168). So a metal's formation energy can be about 0.1 eV too high for each Sn atom, as our fit to measured intermetallics also finds, with a wide scatter. That changes its energy above the hull only where elemental Sn is a competing phase."], "values": {"formation_energy_eV_per_atom": -0.021, "energy_above_hull_meV_per_atom": 74, "cohesive_energy_eV_per_atom": 2.75, "band_gap_eV": 0.0, "states_at_fermi_level_per_eV_per_atom": 0.26, "unenhanced_sommerfeld_coefficient_mJ_per_K2_per_mol_of_atoms": 0.62, "density_g_per_cm3": 8.04, "volume_Å3_per_atom": 19.56, "magnetic_order": "none", "formation_energy_with_spin_orbit_eV_per_atom": -0.021, "band_gap_with_spin_orbit_eV": 0.0, "states_at_fermi_level_with_spin_orbit_per_eV_per_atom": 0.26, "dimensions_of_bonding": 3, "is_polar": false, "nearest_neighbours_Å": {"Ag–Ag": 2.77, "Ag–Sn": 2.79, "Mg–Ag": 2.87}, "neighbours": {"Mg": "10 Ag at 2.87 to 3.33 Å and 2 Sn at 3.25 Å [2 more Sn at 3.65 Å]", "Ag1": "4 Ag at 2.77 Å, 2 Sn at 2.79 Å and 4 Mg at 3.33 Å", "Ag2": "3 Sn (1 at 2.85, 1 at 2.89 and 1 at 2.93 Å), 6 Ag at 2.90 to 3.32 Å and 2 Mg at 3.04 Å", "Ag3": "6 Ag at 2.77 to 3.32 Å, 2 Sn at 2.81 and 2.94 Å and 3 Mg (1 at 2.87, 1 at 2.97 and 1 at 3.00 Å)", "Sn": "8 Ag at 2.79 to 2.94 Å and 2 Mg at 3.25 Å [2 more Mg at 3.65 Å]"}, "lowest_mixture_of_other_formulas": [{"formula": "MgAg3", "space_group": "Cmcm", "share_of_atoms": 0.455, "formation_energy_eV_per_atom": -0.13, "structure_is_by_analogy": true}, {"formula": "Mg3Ag13", "space_group": "P4mm", "share_of_atoms": 0.364, "formation_energy_eV_per_atom": -0.098, "structure_is_by_analogy": true}, {"formula": "Sn", "share_of_atoms": 0.182}], "energy_above_that_mixture_meV_per_atom": 74}, "structure": {"cell": {"a": 9.82, "b": 9.635, "c": 5.079, "beta": 116.44}, "sites": [["Mg", "4g", 0, 0.2233, 0], ["Ag", "2c", 0, 0, 0.5], ["Ag", "4i", 0.4094, 0, 0.6803], ["Ag", "8j", 0.1656, 0.2441, 0.6573], ["Sn", "4i", 0.257, 0, 0.0448]], "relaxed_in": "r²SCAN", "before_relaxation": {"source": "a calculated one from the Alexandria database", "space_group": "C2/m", "cell": {"a": 9.771, "b": 9.707, "c": 5.164, "beta": 115.46}, "sites": [["Mg", "4g", 0, 0.2269, 0], ["Ag", "2c", 0, 0, 0.5], ["Ag", "4i", 0.4098, 0, 0.6805], ["Ag", "8j", 0.1655, 0.2451, 0.6592], ["Sn", "4i", 0.2531, 0, 0.0445]]}}, "notes_on_the_results": {"notes": ["No lower state came from starting with parallel spins."]}, "run_times": {"relaxation_and_ground_state": ["The learned potential PET-MAD, first guess at the structure, which DFT may not use (11 atoms): 16 s on 4 vCPUs (AMD EPYC).", "r²SCAN single point, 2 runs (11 atoms): 17 s (168 k-points, light settings) and 21 s (45 k-points, spin-polarised) on 4 vCPUs (Intel Xeon).", "r²SCAN single point, 3 runs (11 atoms): from 9 s (486 k-points) to 24 s (168 k-points, spin-polarised, light settings) on 16 vCPUs, summing to 46 s.", "r²SCAN relaxation (11 atoms, 168 k-points, 7 steps): 14 s on 16 vCPUs (AMD EPYC).", "r²SCAN single point with band energies (11 atoms, 245 k-points, bands at 329 k-points): 40 s on 16 vCPUs (Intel Xeon).", "r²SCAN single point with density of states (11 atoms, 90 k-points, 720-point k-mesh for the density of states): 7 s on 16 vCPUs (AMD EPYC).", "r²SCAN+SOC single point with density of states (11 atoms, 90 k-points, 720-point k-mesh for the density of states): 30 s on 16 vCPUs (AMD EPYC).", "Together these used 40 vCPU-minutes."]}}